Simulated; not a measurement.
{"formula": "SrCuScS3", "space_group": "Cmcm", "property": "orbital make-up of the electronic states", "method": {"name": "r²SCAN, with Löwdin's projections of the states", "program": "our DFT code", "known_error": "In our tests on 61 crystals, our DFT code and VASP agreed within 0.05 eV on a centre and 1 point on a share nine times in ten, but another choice of orbitals often changes a share by 10 to 60% of itself, and typically moves a centre by 0.1 eV, or by 0.3 for an early metal's d and 0.7 for a metal's p."}, "notes": ["Our DFT code projects the states on free atoms' orbitals, made orthogonal by Löwdin's method, and our own script averages over energy, so counts and shares are approximate.", "A shell's centre is the mean energy of the middle 80% of its filled states, over all its element's atoms, and its marks are the means around their 10% and 90% points. Its count includes its share of the bonds, so a formally empty shell has one too.", "Energies are from the valence-band top, and states are counted down to −12 eV, or −17 for Sc 3d and S 3p. A shell may have gaps between its marks, so its centre is a mean and needn't be a level. Weight in a distant band can pull a mark far out, and the centre too.", "The shares of the highest filled and the lowest empty state are means over any states that are degenerate with them. Those within 0.3 eV can differ, since a flatter band nearby can outweigh that state.", "The rest of the states lies in shells that aren't named, such as most elements' outer s, or in no orbital, as between the atoms. Most metals' empty p shells aren't projected on, so their neighbours' counts and shares take in part of that weight.", "The empty d shell of Sr is projected on for the shares, and not for the counts.", "The d shells of Sr and Sc are wide enough to take in part of the neighbours' states, so their weight in the filled states can be too high.", "The remaining notes are on the crystal's structure and ground state.", "r²SCAN puts Cu's and Ag's filled d levels too high, so such a compound's gap is typically 0.6 to 1.1 eV too narrow, and can close."], "values": {"filled_shells": {"Cu 3d": {"electrons_per_atom": 9.7, "centre_eV": -2.19, "lower_mark_eV": -3.9, "upper_mark_eV": -0.8}, "Sc 3d": {"electrons_per_atom": 1.7, "centre_eV": null, "lower_mark_eV": null, "upper_mark_eV": -1.1}, "S 3p": {"electrons_per_atom": 5.0, "centre_eV": -3.22, "lower_mark_eV": -4.9, "upper_mark_eV": -1.0}}, "shares_within_0.3_eV_of_the_valence_band_top_percent": {"S 3p": 56, "Cu 3d": 38, "Sc 3d": 2, "Sr 4d": 2, "the rest": 2}, "shares_within_0.3_eV_of_the_conduction_band_bottom_percent": {"Sc 3d": 64, "Sr 4d": 19, "S 3p": 7, "Cu 3d": 4, "the rest": 7}, "shares_of_the_highest_filled_state_percent": {"S 3p": 62, "Cu 3d": 36, "Sr 4d": 1, "the rest": 1}, "shares_of_the_lowest_empty_state_percent": {"Sc 3d": 59, "Sr 4d": 22, "Cu 3d": 6, "S 3p": 5, "the rest": 7}}, "structure": {"cell": {"a": 3.827, "b": 12.907, "c": 9.745}, "sites": [["Sr", "4c", 0, 0.2522, 0.25], ["Cu", "4c", 0, 0.5292, 0.25], ["Sc", "4a", 0, 0, 0], ["S", "4c", 0, 0.9276, 0.25], ["S", "8f", 0, 0.3679, 0.5587]], "relaxed_in": "r²SCAN", "starting_structure": "a calculated one from the Open Quantum Materials Database"}, "ground_state": {"method": "r²SCAN", "program": "our DFT code", "energy_above_hull_meV_per_atom": 0, "magnetic_order": "none"}, "notes_on_the_results": {"notes": ["Part of Sc 3d lies far down, among the s bands, which pull its lower mark down to −9.5 eV, and can pull its centre too, which comes out at −3.31 eV, so neither is given as a value.", "The remaining notes are on the crystal's structure and ground state.", "The crystal's relaxation began in space group Pnma with 24 atoms in the primitive cell, and ended within 0.03 Å of the higher symmetry of space group Cmcm."]}, "run_times": {"this_property": ["Our DFT code, r²SCAN single point with density of states, 2 runs (12 atoms, 147 k-points, 1,350-point k-mesh for the density of states): 30 to 34 s each on 16 vCPUs (AMD EPYC).", "Of these, the runs added for the analysis of the shells (methods run: r²SCAN) used 8.0 vCPU-minutes.", "Of these, the runs added for the analysis of the band edges (methods run: r²SCAN) used 9.1 vCPU-minutes.", "A calculation may also rest on runs that weren't added for it."]}}